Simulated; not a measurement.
{"formula": "Y5SiBi2", "space_group": "Pnma", "property": "relaxed structure and formation energy", "method": {"name": "r²SCAN+rVV10", "program": "our DFT code", "known_error": "On compounds with a large volume per atom in our tests, it missed measured formation enthalpies by 0.06 eV per atom and volumes by 1.7% on average. Its competing phases and elements may have used any of our builds. Put on one zero, their energies agreed within 0.13 meV per atom in nine of ten, but about one magnetic run in fifty ended in another state."}, "notes": ["A learned potential took the relaxation's first steps, and DFT finished it. No distortion of lower symmetry was looked for, except any that an order of spins or orbitals brings, so the crystal may be unstable against one.", "The hull is built from a list of measured and predicted phases of these elements, in the same method. Most of those were relaxed by a learned potential and then loosely by DFT, which in a few left the potential's cell as it was.", "In our tests the cohesive energies of 22 transition metals missed by 0.4 eV per atom on average, and a compound carries its elements' errors in proportion.", "Without spin–orbit coupling, which lowers free atoms of Tl, Pb, Bi and Po, the cohesive energy is too high.", "The states at the Fermi level are averaged over about 0.1 eV.", "A label such as Y1 counts that element's sites, in the structure's order.", "Our list of phases has no other structure of this formula, so none was compared."], "caution": "Some of these results are doubtful; see the notes after them.", "values": {"formation_energy_eV_per_atom": -0.889, "energy_above_hull_meV_per_atom": 0, "cohesive_energy_eV_per_atom": 4.84, "band_gap_eV": 0.0, "states_at_fermi_level_per_eV_per_atom": 0.7, "unenhanced_sommerfeld_coefficient_mJ_per_K2_per_mol_of_atoms": 1.65, "density_g_per_cm3": 6.66, "volume_Å3_per_atom": 27.74, "magnetic_order": "ferromagnetic", "kind_of_order_is_decided_in_this_method": false, "net_moment_μB_per_formula_unit": 0.98, "formation_energy_with_spin_orbit_eV_per_atom": -0.87, "band_gap_with_spin_orbit_eV": 0.0, "states_at_fermi_level_with_spin_orbit_per_eV_per_atom": 0.71, "dimensions_of_bonding": 3, "is_polar": false, "nearest_neighbours_Å": {"Y–Si": 2.84, "Y–Bi": 3.16}, "neighbours": {"Y1": "1 Si at 3.04 Å, 4 Bi at 3.16 Å and 7 Y at 3.49 to 3.84 Å", "Y2": "1 Si at 2.85 Å, 4 Bi (2 at 3.20 and 2 at 3.25 Å) and 4 Y (1 at 3.50, 1 at 3.64 and 2 at 3.73 Å)", "Y3": "1 Si at 2.84 Å, 4 Bi at 3.25 Å and 5 Y (2 at 3.64, 2 at 3.74 and 1 at 3.84 Å)", "Y4": "2 Si at 2.91 and 2.98 Å (109° apart), 3 Bi (1 at 3.32, 1 at 3.43 and 1 at 3.52 Å) and 7 Y at 3.44 to 3.74 Å", "Si": "7 Y at 2.84 to 3.04 Å", "Bi": "9 Y at 3.16 to 3.52 Å"}, "lowest_mixture_of_other_formulas": [{"formula": "Y5Bi3", "space_group": "Pnma", "share_of_atoms": 0.667, "formation_energy_eV_per_atom": -0.889, "structure_is_from": "the Materials Project"}, {"formula": "Y5Si3", "space_group": "P6_3/mcm", "share_of_atoms": 0.333, "formation_energy_eV_per_atom": -0.801, "structure_is_from": "the Materials Project"}], "energy_above_that_mixture_meV_per_atom": -29}, "structure": {"cell": {"a": 12.091, "b": 9.131, "c": 8.04}, "sites": [["Y", "4c", 0.0008, 0.25, 0.04], ["Y", "4c", 0.2104, 0.25, 0.3399], ["Y", "4c", 0.296, 0.25, 0.864], ["Y", "8d", 0.0645, 0.0515, 0.6812], ["Si", "4c", 0.4803, 0.25, 0.0838], ["Bi", "8d", 0.1729, 0.5095, 0.0695]], "relaxed_in": "r²SCAN+rVV10", "before_relaxation": {"source": "a guess, made by putting other elements into another crystal's structure, and relaxing or resizing it with learned potentials", "space_group": "Pnma", "cell": {"a": 11.981, "b": 9.196, "c": 8.118}, "sites": [["Y", "4c", 0.0022, 0.25, 0.0319], ["Y", "4c", 0.2151, 0.25, 0.3327], ["Y", "4c", 0.298, 0.25, 0.8587], ["Y", "8d", 0.0621, 0.0548, 0.6778], ["Si", "4c", 0.4781, 0.25, 0.0976], ["Bi", "8d", 0.1744, 0.508, 0.0655]]}}, "notes_on_the_results": {"notes": ["The values with spin–orbit coupling rest on a further run, with no atom moved and the spins started along c. All the others leave it out. In our tests on six compounds, our DFT code and VASP differed by 0.01 eV per atom on average in the coupling's effect on the formation energy. The coupling's change in the states at the Fermi level is only rough, above all near a band's edge, since its tetrahedra aren't corrected for the bands' curvature.", "The formation energy is relative to hcp Y (ferromagnetic in r²SCAN+rVV10, unlike the real metal; the moments lower that metal by about 40 meV per Y atom), diamond Si and rhombohedral Bi.", "The relaxed crystal is itself among the listed phases, one built by analogy with a form of Y₅IrBi₂.", "The magnetic order is undecided, since the lowest states are too close to rank with confidence. DFT often gives a metal weak moments that the real one lacks, so this one's may not be real."]}, "run_times": {"relaxation_and_ground_state": ["The learned potential PET-MAD, first guess at the structure, which DFT may not use (32 atoms): 11 s on 4 vCPUs (AMD EPYC).", "Our DFT code, r²SCAN+rVV10 single point, 17 runs: from 11 s (32 atoms, 36 k-points, light settings) to 6.5 min (64 atoms, 24 k-points, spin-polarised, light settings) on 16 vCPUs, summing to 26 min.", "Our DFT code, r²SCAN+rVV10 relaxation, 2 runs (32 atoms, 54 k-points): 35 s (5 steps) and 4.7 min (spin-polarised, 8 steps) on 16 vCPUs (Intel Xeon).", "Our DFT code, r²SCAN+rVV10 single point with band energies (32 atoms, 96 k-points, bands at 72 k-points, spin-polarised): 4.6 min on 16 vCPUs (Intel Xeon).", "Our DFT code, r²SCAN+rVV10 single point with density of states (32 atoms, 24 k-points, 192-point k-mesh for the density of states, spin-polarised): 2.0 min on 16 vCPUs (Intel Xeon).", "Our DFT code, r²SCAN+rVV10+SOC single point with density of states (32 atoms, 24 k-points, 192-point k-mesh for the density of states): 5.1 min on 16 vCPUs (Intel Xeon).", "Together these used 11 vCPU-hours."]}}